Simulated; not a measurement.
{"material": "amorphous SiO₂/largely crystalline HfO₂ with an oxide layer of 50% Gd and 50% Nb", "family": "dipole layers between amorphous silica and largely crystalline hafnia", "design": {"dopant": "Nb", "codopant": "Gd", "share": 50}, "added_cations_1e14_per_cm2": {"Gd": 3.63, "Nb": 3.63}, "method": "Learned potentials made this structure. NEP89 quenched the two films, and PET-MAD relaxed them, and then, with every mass set to 25 u, melted the middle of the stack at 5000 K, held it at 3200 K for 4.5 ps, cooled it to 1400 K in 9 ps and then to 100 K, and relaxed it. r²SCAN in VASP at 420 eV (PAW, Γ point, dipole correction) then relaxed it for up to 12 steps, towards 0.12 eV/Å. Atoms tagged 0 stayed where the potentials put them, and those tagged 2 moved as one body. A threshold shift is the vacuum step of a blank, which is the same stack with a layer of HfO₂, less this stack's. The learned potential is poor for open 4f shells, so it melted Y in place of Gd, and only the DFT relaxation tells the two apart. There Gd is trivalent, with its 4f electrons held in the core, so their levels are left out of the gap. Our DFT code has no PAW file of Eu, Gd or Yb with 4f in the core, so VASP calculated these cells. The undoped ones are our DFT code's.", "check_against_measurements": "This method missed its check: for six elements, differences between mean shifts were 0.32 V off, where 0.25 was allowed and predicting no change gives 0.44. That supports a large change's direction, and not its size. The other quantities are unchecked. Measured with Gd alone, in other stacks: about −0.35 V from a cap of unknown dose, though +0.11 V without the gate's silicon overlayer (Caraveo-Frescas et al., Applied Physics Letters, 2012). No measured shift was compared for Nb.", "limits": "There is no silicon channel, gate metal or fixed charge, and the layer was put at the interface by hand. The potentials have no explicit long-range electrostatics. PET-MAD's energies favour large dipoles more than r²SCAN's do, so it probably exaggerates differences between layers. The slab's free faces can set its gap. The melt's height is fixed by an assumed volume for each oxide, which the added thickness mostly repeats.", "note": "This is one small glass. Its step scatters from glass to glass by 0.6 to 1.2 V, depending on the layer, so only the mean of many is a prediction. A state's shares are of its weight inside VASP's PAW spheres, and another division would give other shares.", "zero_of_the_shifts": "The blank only adds HfO₂ to HfO₂, which should shift nothing, yet its vacuum step lies 0.26 ± 0.05 V from that of the stack with no layer, for an unknown cause. So the zero of these shifts is unsure by about that much, and those from the blank were mostly more negative than the measured ones. This layer's mean shift is negative from the blank and positive from the stack with no layer, so the calculation doesn't show which way it moves a threshold.", "threshold_shift_of_all_cells_V": {"mean": -0.213, "standard_error": 0.074, "cells": 127, "mean_from_the_stack_with_no_layer": 0.05}, "r2SCAN": {"vacuum_step_hafnia_less_silica_eV": -1.857, "slab_gap_eV": 3.242, "highest_filled_state_shares": {"Si": 0.0, "O": 0.97, "Hf": 0.0, "Gd": 0.02, "Nb": 0.01}, "lowest_empty_state_shares": {"Si": 0.0, "O": 0.14, "Hf": 0.04, "Gd": 0.01, "Nb": 0.81}, "threshold_shift_V": -0.165, "largest_force_left_eV_per_angstrom": 0.075, "dopants": {"Gd": {"effective_coordination_number": 5.43, "oxygen_bond_angstrom": 2.31, "share_of_its_oxygens_on_Si": 0.24, "share_of_its_oxygens_on_Hf": 0.71}, "Nb": {"effective_coordination_number": 4.58, "oxygen_bond_angstrom": 1.948, "share_of_its_oxygens_on_Si": 0.37, "share_of_its_oxygens_on_Hf": 0.47}}, "Si_O_Si_bridges": 41, "oxygens_on_one_Si": 14, "O_O_bonds": 0}, "structure_from_the_learned_potentials": {"cell_angstrom": [10.5, 10.5, 30.0], "elements": "Si O Si O Si O Si Si O O O Si O Si O O O Si O O O O Si O Si O O O O Si O O O O O O Si Si Si Si Si O O O O O Si O O O O O O O O O Si O O O Si Si O O O Si O Si O O Si Si O O Hf Hf O O Hf O Hf O O O O Hf Hf O Hf O Hf O O Hf O O O O O Hf O Hf O O O O Hf O O O O Hf O O Hf O O Hf Hf O O Hf O Hf Hf O Hf O O O Hf O O O Hf O O O O O O Hf Hf O O O O O Gd Nb O O O Gd O O O O O Nb O Nb O Gd O Nb O Gd", "tags": "010100001111110111111101100110010010111010000111100000100001010011010010121221122121122112221112211121211111221211112211122212121221221222121222111111111111111111111111", "positions_angstrom": [[3.743, 9.258, 7.483], [7.652, 2.778, 12.149], [0.996, 9.025, 6.642], [2.299, 6.72, 10.564], [5.669, 6.847, 7.649], [3.729, 0.395, 7.697], [1.188, 6.043, 6.322], [9.689, 3.949, 6.091], [1.497, 0.564, 9.836], [4.531, 3.312, 13.984], [1.676, 4.957, 12.44], [7.948, 10.494, 9.736], [4.749, 7.552, 10.912], [1.853, 5.155, 10.833], [6.398, 7.084, 9.074], [5.995, 8.772, 13.355], [8.958, 0.682, 13.121], [1.893, 10.124, 13.87], [0.399, 4.803, 10.157], [7.904, 8.964, 9.115], [2.907, 4.08, 10.219], [3.592, 1.554, 10.911], [3.985, 4.706, 6.444], [7.577, 7.344, 11.246], [2.488, 0.402, 11.102], [5.349, 4.508, 5.518], [6.988, 3.467, 7.352], [7.209, 0.266, 11.154], [3.0, 9.372, 11.205], [10.188, 5.199, 8.757], [9.614, 4.097, 7.718], [1.328, 8.553, 16.899], [8.946, 6.193, 9.041], [3.477, 3.138, 6.682], [1.9, 6.245, 14.743], [4.702, 2.614, 8.764], [9.502, 0.505, 14.628], [8.008, 8.595, 15.982], [4.113, 2.968, 10.265], [4.295, 1.884, 7.379], [7.568, 1.192, 12.448], [2.595, 9.152, 6.334], [4.532, 5.652, 7.694], [8.241, 4.316, 5.386], [0.747, 9.041, 8.252], [6.284, 1.222, 13.475], [1.019, 5.039, 13.912], [5.226, 3.577, 11.251], [9.936, 5.34, 13.874], [8.18, 1.117, 6.347], [0.695, 7.567, 5.975], [9.844, 1.242, 8.357], [0.072, 10.287, 6.154], [0.232, 5.026, 5.505], [9.536, 10.324, 10.237], [2.716, 5.594, 5.919], [6.854, 4.629, 6.2], [5.634, 1.477, 6.567], [7.288, 1.22, 8.758], [9.3, 3.131, 18.752], [9.772, 1.103, 6.705], [0.195, 10.462, 9.126], [5.046, 8.304, 7.147], [3.22, 8.6, 8.876], [4.211, 6.744, 13.363], [7.864, 7.371, 9.638], [6.85, 6.189, 6.71], [3.286, 8.009, 10.377], [0.929, 5.877, 7.933], [10.278, 2.436, 5.907], [3.077, 7.379, 14.279], [7.044, 1.832, 7.262], [0.618, 7.187, 19.136], [3.056, 3.064, 22.602], [7.764, 4.422, 17.873], [1.807, 6.556, 24.188], [5.91, 4.811, 24.612], [9.454, 10.295, 18.944], [3.159, 10.212, 20.457], [0.661, 4.807, 24.614], [1.808, 3.059, 24.188], [9.549, 1.328, 20.974], [8.305, 3.058, 22.602], [1.459, 9.975, 19.11], [9.086, 4.443, 16.341], [9.719, 8.307, 23.084], [7.057, 3.059, 24.189], [6.445, 8.826, 16.409], [2.952, 3.258, 20.461], [0.663, 8.307, 24.608], [4.47, 8.311, 23.084], [5.584, 10.06, 22.798], [4.019, 8.405, 21.007], [0.204, 3.19, 16.399], [9.483, 4.831, 21.005], [0.663, 1.309, 24.611], [8.304, 6.562, 22.601], [3.925, 2.855, 18.782], [3.892, 5.318, 16.709], [2.323, 6.436, 16.964], [3.104, 4.812, 24.56], [3.866, 6.51, 20.352], [0.333, 6.555, 22.798], [9.03, 8.324, 17.231], [8.954, 8.269, 20.826], [6.78, 9.371, 19.611], [5.339, 1.49, 18.769], [4.1, 10.319, 18.691], [0.335, 3.059, 22.798], [3.054, 10.058, 22.6], [2.17, 5.328, 20.191], [9.72, 4.807, 23.085], [1.275, 3.744, 14.861], [4.8, 1.197, 16.657], [0.43, 1.368, 19.381], [1.915, 1.319, 20.719], [8.354, 1.312, 24.56], [1.806, 10.057, 24.185], [7.739, 6.402, 20.426], [0.977, 4.986, 17.445], [7.079, 1.39, 20.07], [9.72, 1.31, 23.084], [5.912, 1.309, 24.613], [7.056, 6.56, 24.187], [8.239, 2.953, 20.537], [3.105, 8.309, 24.559], [0.288, 5.123, 19.41], [3.104, 1.311, 24.553], [1.074, 3.276, 19.664], [8.351, 4.81, 24.557], [4.47, 4.81, 23.085], [5.907, 6.735, 19.611], [8.355, 8.31, 24.56], [8.304, 10.061, 22.603], [8.134, 5.377, 14.751], [5.584, 3.06, 22.8], [3.055, 6.56, 22.601], [5.913, 8.312, 24.611], [8.125, 7.342, 14.99], [0.331, 10.058, 22.798], [1.132, 1.638, 17.425], [4.472, 1.309, 23.082], [7.058, 10.059, 24.189], [5.584, 6.561, 22.797], [7.103, 4.455, 19.967], [4.421, 1.287, 20.877], [3.408, 7.174, 18.498], [6.955, 3.682, 14.79], [5.056, 3.546, 16.113], [8.17, 10.034, 20.401], [9.588, 1.862, 15.466], [6.65, 5.541, 13.122], [6.495, 2.895, 17.75], [5.447, 10.376, 14.919], [3.132, 0.08, 14.829], [8.789, 6.019, 18.812], [3.645, 7.827, 15.76], [1.77, 0.553, 12.551], [2.167, 8.542, 13.603], [5.92, 7.284, 12.37], [4.43, 4.686, 21.028], [6.061, 3.577, 13.024], [8.381, 10.03, 15.316], [5.359, 7.131, 17.358], [0.483, 10.309, 14.671], [0.088, 8.679, 18.27], [6.671, 5.546, 16.629], [2.68, 0.068, 17.014]]}, "structure_after_r2SCAN": {"cell_angstrom": [10.5, 10.5, 30.0], "elements": "Si O Si O Si O Si Si O O O Si O Si O O O Si O O O O Si O Si O O O O Si O O O O O O Si Si Si Si Si O O O O O Si O O O O O O O O O Si O O O Si Si O O O Si O Si O O Si Si O O Hf Hf O O Hf O Hf O O O O Hf Hf O Hf O Hf O O Hf O O O O O Hf O Hf O O O O Hf O O O O Hf O O Hf O O Hf Hf O O Hf O Hf Hf O Hf O O O Hf O O O Hf O O O O O O Hf Hf O O O O O Gd Nb O O O Gd O O O O O Nb O Nb O Gd O Nb O Gd", "tags": "010100001111110111111101100110010010111010000111100000100001010011010010121221122121122112221112211121211111221211112211122212121221221222121222111111111111111111111111", "positions_angstrom": [[3.743, 9.258, 7.483], [7.719, 2.678, 12.01], [0.996, 9.025, 6.642], [2.288, 6.758, 10.584], [5.669, 6.847, 7.649], [3.729, 0.395, 7.697], [1.188, 6.043, 6.322], [9.689, 3.949, 6.091], [1.517, 0.551, 9.819], [4.574, 3.112, 13.956], [1.72, 4.929, 12.411], [7.96, 10.459, 9.678], [4.76, 7.491, 10.893], [1.864, 5.18, 10.809], [6.398, 7.084, 9.074], [6.06, 8.706, 13.333], [9.013, 0.583, 13.041], [1.919, 10.03, 13.793], [0.403, 4.823, 10.159], [7.94, 8.944, 9.024], [2.92, 4.126, 10.165], [3.58, 1.62, 10.926], [3.985, 4.706, 6.444], [7.618, 7.353, 11.211], [2.523, 0.418, 11.075], [5.349, 4.508, 5.518], [6.988, 3.467, 7.352], [7.209, 0.158, 11.1], [3.123, 9.419, 11.178], [10.188, 5.199, 8.757], [9.614, 4.097, 7.718], [1.303, 8.387, 16.866], [8.946, 6.193, 9.041], [3.477, 3.138, 6.682], [1.913, 6.189, 14.718], [4.702, 2.614, 8.764], [9.559, 0.414, 14.549], [8.031, 8.542, 15.924], [4.116, 3.014, 10.248], [4.295, 1.884, 7.379], [7.637, 1.101, 12.354], [2.595, 9.152, 6.334], [4.532, 5.652, 7.694], [8.241, 4.316, 5.386], [0.747, 9.041, 8.252], [6.359, 1.184, 13.387], [1.051, 4.984, 13.872], [5.25, 3.634, 11.206], [9.964, 5.268, 13.828], [8.18, 1.117, 6.347], [0.695, 7.567, 5.975], [9.844, 1.242, 8.357], [0.072, 10.287, 6.154], [0.232, 5.026, 5.505], [9.539, 10.302, 10.214], [2.716, 5.594, 5.919], [6.854, 4.629, 6.2], [5.634, 1.477, 6.567], [7.288, 1.22, 8.758], [9.344, 3.06, 18.681], [9.772, 1.103, 6.705], [0.207, 10.457, 9.117], [5.046, 8.304, 7.147], [3.22, 8.6, 8.876], [4.254, 6.639, 13.372], [7.88, 7.369, 9.6], [6.85, 6.189, 6.71], [3.316, 8.017, 10.379], [0.929, 5.877, 7.933], [10.278, 2.436, 5.907], [3.102, 7.301, 14.244], [7.044, 1.832, 7.262], [0.63, 7.103, 19.208], [3.044, 3.011, 22.51], [7.813, 4.326, 17.79], [1.795, 6.503, 24.097], [5.898, 4.758, 24.521], [9.49, 10.284, 18.847], [3.167, 10.149, 20.38], [0.648, 4.754, 24.523], [1.795, 3.006, 24.097], [9.574, 1.294, 20.892], [8.293, 3.005, 22.511], [1.476, 9.903, 19.054], [9.121, 4.345, 16.262], [9.707, 8.254, 22.993], [7.045, 3.006, 24.097], [6.462, 8.788, 16.309], [2.99, 3.2, 20.375], [0.651, 8.254, 24.517], [4.457, 8.258, 22.992], [5.572, 10.007, 22.707], [4.03, 8.349, 20.931], [0.234, 3.127, 16.331], [9.496, 4.764, 20.926], [0.65, 1.256, 24.52], [8.292, 6.509, 22.51], [3.98, 2.791, 18.71], [3.916, 5.271, 16.656], [2.343, 6.358, 16.921], [3.091, 4.759, 24.469], [3.891, 6.457, 20.281], [0.321, 6.502, 22.707], [8.988, 8.253, 17.22], [8.903, 8.212, 20.7], [6.768, 9.393, 19.348], [5.366, 1.405, 18.718], [4.118, 10.25, 18.639], [0.323, 3.006, 22.707], [3.042, 10.005, 22.509], [2.225, 5.241, 20.085], [9.708, 4.754, 22.994], [1.319, 3.685, 14.816], [4.815, 1.126, 16.626], [0.466, 1.321, 19.309], [1.952, 1.265, 20.626], [8.342, 1.259, 24.468], [1.794, 10.004, 24.094], [7.779, 6.306, 20.337], [0.994, 4.919, 17.391], [7.078, 1.357, 20.055], [9.708, 1.256, 22.993], [5.9, 1.256, 24.522], [7.044, 6.507, 24.096], [8.276, 2.902, 20.462], [3.092, 8.256, 24.467], [0.328, 5.039, 19.341], [3.092, 1.258, 24.462], [1.11, 3.212, 19.608], [8.339, 4.757, 24.465], [4.457, 4.757, 22.994], [5.944, 6.683, 19.571], [8.343, 8.256, 24.469], [8.292, 10.008, 22.512], [8.168, 5.313, 14.688], [5.571, 3.006, 22.708], [3.042, 6.506, 22.51], [5.9, 8.259, 24.52], [8.171, 7.263, 14.967], [0.319, 10.005, 22.707], [1.172, 1.602, 17.374], [4.46, 1.256, 22.991], [7.046, 10.006, 24.098], [5.571, 6.508, 22.706], [7.137, 4.381, 19.875], [4.434, 1.218, 20.809], [3.419, 7.117, 18.446], [7.02, 3.608, 14.738], [5.084, 3.467, 16.086], [8.14, 10.011, 20.264], [9.68, 1.783, 15.365], [6.727, 5.459, 13.083], [6.572, 2.77, 17.715], [5.458, 10.331, 14.845], [3.155, -0.001, 14.745], [8.827, 5.92, 18.727], [3.632, 7.789, 15.728], [1.757, 0.495, 12.506], [2.221, 8.454, 13.507], [5.97, 7.2, 12.34], [4.448, 4.63, 20.953], [6.114, 3.431, 12.97], [8.444, 9.963, 15.265], [5.394, 7.082, 17.3], [0.514, 10.167, 14.605], [0.076, 8.578, 18.263], [6.703, 5.439, 16.578], [2.694, -0.021, 16.947]]}, "run_times": ["melt and quench of 2 cells with the learned potential PET-MAD, 64 runs (168 atoms): 2,176 to 6,065 s each on 4 vCPUs (AMD EPYC, Intel Xeon).", "r²SCAN relaxation in VASP, 128 runs (168 atoms): 936 to 8,833 s each on 16 vCPUs (AMD EPYC, Intel Xeon).", "HSE06 single point in VASP, 4 runs (168 atoms): 1,689 to 2,091 s each on 16 vCPUs (AMD EPYC)."]}